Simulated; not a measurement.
{"formula": "CeBeH5", "space_group": "Imm2", "property": "electric field gradients and quadrupole couplings", "method": {"name": "r²SCAN", "program": "dft", "known_error": "In our tests on 74 crystals, none a known magnet or with a U, 83 quadrupole couplings lay typically 10% from the measured ones, but small ones can be far off, and in four salts with nearly degenerate d orbitals Fe's Mössbauer splittings were mostly 1.6 to 3 times too large."}, "notes": ["The gradients are for atoms at rest. Vzz is the tensor's principal value of largest size. A coupling is the size of eQVzz/h, for the isotope's tabulated quadrupole moment Q (Stone, IAEA, INDC(NDS)-0833, 2021). A site's number counts its element's sites in the structure's order.", "Spin–orbit coupling is left out, which can move the gradients at and beside Ce. In our tests it moved some heavy elements' by next to nothing, and Bi's in Bi₂Se₃ by over half.", "The gradients are those of the magnetic state, whose order, uneven filling of the orbitals or slight distortion can give a site a gradient or an asymmetry that the structure's symmetry forbids. Where it makes a site's atoms differ, the largest is given. An NQR line leaves out the hyperfine field of that order, which would split it.", "Our tests had no ²H.", "The remaining notes are on the crystal's structure and ground state.", "r²SCAN leaves the 4f electron of trivalent Ce at the Fermi level, which can make an insulator a metal. A partly filled 4f shell has several states in r²SCAN, and a calculation can end in one that is up to 0.1 eV per atom above the lowest.", "r²SCAN can give a metal moments that are too large, or that the real one lacks, and can choose the wrong order."], "caution": "The crystal's structure or ground state is in some doubt; see the notes after the results.", "structure": {"cell": {"a": 4.664, "b": 6.418, "c": 3.823}, "sites": [["Ce", "2a", 0, 0, 0], ["Be", "2b", 0, 0.5, 0.0487], ["H", "2b", 0, 0.5, 0.4361], ["H", "8e", 0.2388, 0.3397, 0.9919]], "relaxed_in": "r²SCAN", "starting_structure": "a guess, made by putting other elements into another crystal's structure, and relaxing or resizing it with learned potentials"}, "values": {"sites": {"Ce": {"Vzz_1e21_V_per_m2": null}, "Be": {"Vzz_1e21_V_per_m2": 0.34, "asymmetry": 0.07, "Vzz_axis": "along c (towards a neighbouring H)", "isotope": "9Be", "quadrupole_coupling_size_MHz": 0.433, "highest_NQR_line_MHz": 0.217}, "H1": {"Vzz_1e21_V_per_m2": -0.66, "asymmetry": 0.57, "isotope": "2H", "quadrupole_coupling_size_MHz": 0.046, "highest_NQR_line_MHz": 0.041}, "H2": {"Vzz_1e21_V_per_m2": 0.36, "asymmetry": 0.57, "isotope": "2H", "quadrupole_coupling_size_MHz": 0.025, "highest_NQR_line_MHz": 0.022}}}, "ground_state": {"method": "r²SCAN", "program": "dft", "energy_above_hull_meV_per_atom": 3, "magnetic_order": "ferromagnetic", "kind_of_order_is_decided_in_this_method": false}, "notes_on_the_results": {"notes": ["In 10²¹ V/m², Vzz comes out as −7.96 (asymmetry 0.03) at Ce. That isn't given as a value, since the f shell may be partly filled, and this calculation can't be relied on for which of its orbitals are filled.", "At H1 and H2, a coarser mesh of k-points may change the gradient by up to a quarter, or by 0.04 × 10²¹ V/m² where it is small.", "The remaining notes are on the crystal's structure and ground state.", "The magnetic order is undecided, since the lowest states are too close to rank with confidence."]}, "run_times": {"this_property": ["r²SCAN single point with electric field gradients, 2 runs (7 atoms, spin-polarised): 27 s (3,200 k-points) and 60 s (7,776 k-points) on 16 vCPUs (AMD EPYC)."]}}